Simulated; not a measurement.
{"formula": "FrRbAu4P2", "space_group": "I-4m2", "property": "refractive index and optical absorption", "method": {"name": "r²SCAN+rVV10 by independent particles, moved to HSE06's gap, without excitons, local fields, phonons or spin–orbit coupling", "program": "dft", "known_error": "In our tests on 54 crystals with direct gaps over 1.2 eV, it missed the refractive index measured below the gap by 3% on average, while Abbe numbers were about a quarter too high, and absorption near the edge was often only half the measured."}, "notes": ["If p, d or f levels of Au form a band edge, spin–orbit coupling mixes them, which can shrink the spread between polarisations.", "The onsets share the error of HSE06's gap. In our tests on 150 semiconductors to which it gave 1 to 4 eV, HSE06 missed the measured gap by 0.3 eV on average, and was up to about 1 eV too narrow in ionic ones.", "The remaining notes are on the crystal's structure and ground state.", "Nearly all the compounds of Fr from which the hull is built are copies of like elements' compounds, so a missing competing phase is likelier than usual.", "The gap in r²SCAN+rVV10 is typically 20 to 30% too narrow, by our tests.", "With spin–orbit coupling a gap in r²SCAN+rVV10 is usually too narrow, so it needn't be nearer the real one than the gap without."], "caution": "Some of these results are doubtful; see the notes after them.", "values": {"refractive_index_at_long_wavelengths": 2.92, "electronic_permittivity": 8.54, "refractive_index_at_589_nm": 4.0, "refractive_index_at_589_nm_by_polarisation": {"across c": 3.46, "along c": 4.91}, "birefringence_at_long_wavelengths": 0.462, "birefringence_at_589_nm": 1.445, "abbe_number": null, "onset_of_direct_absorption_at_1_per_μm_eV": 1.58, "onset_above_band_gap_eV": 0.0, "onset_of_direct_absorption_at_10_per_μm_eV": 1.91, "direct_absorption_at_589_nm_per_μm": 20, "efficiency_of_an_ideal_solar_cell_0.5_μm_thick_by_direct_absorption_percent": 30.5}, "structure": {"cell": {"a": 6.025, "c": 14.221}, "sites": [["Fr", "2a", 0, 0, 0], ["Rb", "2c", 0, 0.5, 0.25], ["Au", "8i", 0.2478, 0, 0.3737], ["P", "2b", 0, 0, 0.5], ["P", "2d", 0, 0.5, 0.75]], "relaxed_in": "r²SCAN+rVV10", "starting_structure": "a guess, made by putting other elements into another crystal's structure, with its cell estimated from like compounds, by learned potentials and a fit to DFT's volumes"}, "ground_state": {"method": "r²SCAN+rVV10", "program": "dft", "energy_above_hull_meV_per_atom": 16, "magnetic_order": "none"}, "notes_on_the_results": {"notes": ["Every transition is moved up by 0.33 eV, which makes the least direct gap 1.58 eV, as in HSE06. That is also its band gap.", "The transition across r²SCAN+rVV10's least direct gap, at Γ, is allowed: its Kane energy 2|p|²/m is 5.52 eV, as a mean over polarisations (8.3 across c and 0.00 along c). That is summed over the 2 transitions within about 0.03 eV of the lowest.", "Some polarisation reaches 1 per μm at 1.58 eV, and at 1.87 eV all of them do, a spread of 0.29 eV. By axis, it is first reached at 1.58 eV across c and 1.87 eV along c.", "Up to 9 eV, the mean ε₂, smoothed by 0.1 eV, has peaks of 14 at 2.4 eV and 3.6 at 7.3 eV.", "Light of 589 nm lies above the direct gap, so the index there is the real part of a complex one, which we haven't tested and which can change fast with the wavelength. The mean index doesn't rise from 656 nm to 486, where it is 3.94 and 2.98, so it has no Abbe number.", "Sunlight (AM1.5G) offers 26.2 mA/cm² above the band gap of 1.58 eV, of which a film 500 nm thick on a mirror, with no reflection at its front, absorbs 25.8. With only the radiative loss of a perfect absorber with that gap, a film's efficiency would be 30.5%.", "Spin–orbit coupling, which is left out, narrows the least direct gap by 0.16 eV, and may move the onsets by as much."]}, "run_times": {"this_property": ["HSE06 single point with band energies (8 atoms, 75 k-points, bands at 8 k-points): 35 s on 32 vCPUs (AMD EPYC).", "r²SCAN+rVV10 single point with independent-particle optics, 2 runs (8 atoms, 75 k-points): 36 s (1 k-point for the optics, 14 empty bands) and 2.1 min (46 empty bands, k·p interpolation between the k-points) on 4 vCPUs (Intel Xeon).", "Together these used 30 vCPU-minutes."]}}